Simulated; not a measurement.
{"property": "capture of carriers at a defect's level", "host": "zinc-blende GaAs", "formula": "GaAs", "space_group": "F-43m", "defect": "Si on a site of As next to a vacancy of Ga", "symbol": "Si_As–v_Ga", "level": "(0/-1)", "series": ["Capture at the levels of Si_As–v_Ga in zinc-blende GaAs", "Capture at the (0/-1) level of Si_As in zinc-blende GaAs, alone and with a neighbouring defect", "Capture at the (0/-1) level of v_Ga in zinc-blende GaAs, alone and with a neighbouring defect"], "method": "Every value is calculated by DFT, and not measured, in our plane-wave PAW DFT code. Each is under its method's name: the screened hybrid HSE06; DD-r²SCAN, which is r²SCAN with a share of 1/ε∞ = 0.086 of unscreened exact exchange; the middle-range hybrid HISS; or plain r²SCAN, whose gap is too narrow. The cell has 216 sites, on r²SCAN's lattice, with one mean-value k-point and smooth cutoffs centred on 300 eV (HSE06 and HISS) and 360 eV (DD-r²SCAN and r²SCAN). The defect's runs and the band edges take large frozen cores for As. Each charge's start came from a search of many sites, shapes and spins in r²SCAN and HSE06, on an earlier build. HSE06 relaxed those starts. To find two states that a downhill path joins, one charge's structure is then given the other charge and relaxed. Each method relaxed both states at those spins, and followed each along the line through the minima, with closed shells kept unpolarised. Lower electronic states were searched for at both minima's structures, and not at the other points. The points take a looser SCF tolerance than the default, which moved a test's energy by under 0.2 meV. Where the carrier leaves its orbital on the defect, the difference of the two curves is extended as a straight line. Levels have Kumagai and Oba's correction (Phys. Rev. B 89, 195205), and count from that method's own band edges. The ions beyond the cell are added, as a second vibration that a point charge displaces, to the relaxation energies, Huang–Rhys factors, light, barriers and cross-sections. Cross-sections follow Alkauskas, Yan and Van de Walle (Phys. Rev. B 90, 075202), on each method's anharmonic curves. All take HSE06's electron–phonon coupling with the bands within 26 meV of the edge, uncorrected for the cell's charge, and a point charge's Sommerfeld factor at HSE06's harmonic mean mass. That analysis is by our own code. There is no spin–orbit coupling, dispersion term, vibrational entropy or narrowing of the gap by vibrations.", "lab_check": {"result": "This kind missed most of the marks that were set before it was compared with measurements. Only its levels passed. The figures are HSE06's, mostly for Si, Ge and GaN, and no gate oxide or silicon nitride was checked.", "levels": "Passed in HSE06 and DD-r²SCAN, and missed in the other two. 55 of 57 were found, and missed by 0.13 eV on average (10% of the gap), and by up to 0.67. DD-r²SCAN's missed by 0.13, HISS's by 0.18 and r²SCAN's by 0.28. Differences within a host missed by 0.14 eV, which is 90% of their mean size, though those over 0.2 eV had the right sign in 93% of pairs. The only three in oxides (Ga₂O₃ and ZnO) were all about 0.4 eV too shallow (34 to 71% of their depth). HSE06's gaps of GaN and AlN are 8% too narrow, and the other hybrids' 5 to 16% too wide. Oxides' gaps may be further off.", "relaxation_energies": "Missed. 20 were too large by 0.17 eV on average (53% of the measured mean), as an offset and not a factor, and the other hybrids' were larger still. In GaN about 0.07 eV of that comes from how the measured ones are defined. Changes within a host were good to 28%, and those over 0.1 eV had the right sign in 96% of pairs. Ten phonon energies were 37% too low, largely as they leave out the ions beyond the cell.", "light": "Missed. All 16 energies were too low, by 0.45 eV on average (17%; DD-r²SCAN's missed by 12% and HISS's by 11%) and by up to 1.3 in ZnO, though changes over 0.2 eV within a host all had the right sign. Ten widths in GaN were within 11% on average, but their order was unreliable.", "cross_sections": "Missed badly. 30 of 44 got a value. The 16 that release under three times their relaxation energy were off by a median factor of 10, and by up to 10⁵. The other 14 were off by a median factor of about 6,000, and by up to 10¹⁰ or more, nearly all too low, as were all 7 at attractive centres.", "barriers": "Missed. The cross-sections' own had a value for only 11, which missed by 0.02 eV on average, or as much as their size. Of the 16 classical barriers on the curves, 8 were under 0.1 eV, and the rest were 0.12 to 2.3 eV. So a high barrier or a small cross-section here doesn't show that the real capture is slow."}, "known_error": "A random sample, of 69 levels of 25 defects, was repeated in HSE06 in a cell about twice as large, at one k-point. In gaps over 2 eV the levels moved by 0.3% of the gap on average, the relaxation energies by 1.5% of their mean and the barriers by 5% of theirs. In narrower gaps those were 1.3%, 7% and 27%, the last mostly in a few cases. Cross-sections typically moved under twofold, but at worst by over 10⁵ (in Ge). By the later, fuller set of those repeats, about one in nine distances between the minima, and one in seven Huang–Rhys factors, moved by 10% or more. Searching 26 crossings in all coordinates changed their barriers by about 20% of their mean, and lowered 5 by over 0.1 eV. In a small cell, VASP's HSE06 repeated 172 sums of the two relaxation energies to 0.3% of their mean in the wider gaps, and to 0.5% in the narrower. In one more it ended in another electronic state, and was 55% higher. A barrier that rests on an extended curve is rough. Searching 61 defects again, with three times the random moves, found a lower state at 7 of their 183 stable charges (4%).", "definitions": "Q is the mass-weighted distance along the straight line from the higher charge's minimum (x = 0) to the lower's (x = 1). A charge's relaxation energy is its energy at the other's structure above its own minimum. Its phonon energy is from the cell's curvature along Q about that minimum, and its Huang–Rhys factor counts the phonons in its relaxation. A barrier on the curves is the least classical energy at which the two states meet, with the carrier at its band's edge. Tunnelling or a crossing off the line can make a real activation energy far lower, and a repulsive centre's field adds to it. Marcus's is (released − λ)²/4λ, for the mean relaxation energy λ, where the two are within twofold. A capture is inverted if it releases more than the final charge's relaxation energy. Light's energies are vertical ones, between the level and that band's edge. They're given where they lie in the gap and both charges keep the carrier on the defect, and don't show that it glows. A width is at half height, for a Gaussian. It takes one vibration along the line for all those in the cell, and so is narrower than they would give wherever soft and stiff ones both take part. A cross-section is for direct capture by many phonons alone, into one final structure, and is the coefficient over √(3kT/m), with the density-of-states mass. It leaves out capture through excited or hydrogen-like states, other vibrations, Auger capture and light, so a real one can be far larger. The carrier is taken to be in its band, though many oxides trap holes by themselves. A host's atom between the sites, with an empty site beside it, has sometimes just swung aside by about 1 Å, with its bonds whole. A small v is a vacancy.", "notes_with_values_in_HSE06_unless_they_name_another_method": ["Some of these results are doubtful; see the notes after them."], "band_gap_eV": {"HSE06": 1.35, "DD-r²SCAN": 1.35, "HISS": 1.72, "r²SCAN": 0.96}, "level_above_valence_band_eV": {"HSE06": 0.68, "DD-r²SCAN": 0.48, "HISS": 0.59, "r²SCAN": 0.26}, "distance_between_the_minima_u½Å": {"HSE06": 12.18, "DD-r²SCAN": 11.98, "HISS": 13.23, "r²SCAN": 11.54}, "longest_move_of_an_atom_Å": {"HSE06": 1.66, "DD-r²SCAN": 1.67, "HISS": 1.73, "r²SCAN": 1.59}, "part_of_each_relaxation_energy_from_ions_beyond_the_cell_eV": 0.01, "states": [{"charge": 0, "net_spin_μB": 0, "structure_in_HSE06": "One Si lies between the sites, with 3 As at 2.46 to 2.87 Å and 2 Ga at 2.64 to 2.74 Å. A 4-fold site of Ga is empty, 1.06 Å from the Si. A 4-fold site of As is empty, 1.52 Å from the Si. The two empty sites are 2.45 Å apart.", "relaxation_is_a_rough_one_from_an_extended_curve_in": "HSE06, DD-r²SCAN and r²SCAN", "relaxation_energy_eV": {"HSE06": 0.73, "DD-r²SCAN": 0.54, "HISS": 0.64, "r²SCAN": 0.36}, "phonon_energy_meV": {"HSE06": 21, "DD-r²SCAN": 21, "HISS": 22, "r²SCAN": 20}, "Huang_Rhys_factor": {"HSE06": 34.0, "DD-r²SCAN": 25.0, "HISS": 29.0, "r²SCAN": 18.0}}, {"charge": -1, "net_spin_μB": 1, "structure_in_HSE06": "One Si lies on a 4-fold site of As, with 3 Ga at 2.40 to 2.41 Å. A 4-fold site of Ga is empty, 2.61 Å from the Si.", "relaxation_energy_eV": {"HSE06": 0.56, "DD-r²SCAN": 0.71, "HISS": 0.85, "r²SCAN": 0.72}, "phonon_energy_meV": {"HSE06": 19, "DD-r²SCAN": 20, "HISS": 20, "r²SCAN": 20}, "Huang_Rhys_factor": {"HSE06": 29.0, "DD-r²SCAN": 36.0, "HISS": 43.0, "r²SCAN": 37.0}}], "electron_capture": {"reaction": "Si_As–v_Ga(0) + e⁻ → Si_As–v_Ga(-1)", "centre": "neutral", "energy_released_eV": {"HSE06": 0.67, "DD-r²SCAN": 0.87, "HISS": 1.12, "r²SCAN": 0.7}, "barrier_on_the_curves_eV": {"HSE06": 0.06, "DD-r²SCAN": 0.13, "HISS": 0.39, "r²SCAN": 0.0}, "Marcus's_barrier_eV": {"HSE06": 0.0, "DD-r²SCAN": 0.02, "HISS": 0.05, "r²SCAN": 0.01}, "emitted_light_eV": {"HSE06": 0.11, "DD-r²SCAN": 0.16, "HISS": 0.27}, "its_width_at_0_K_eV": {"DD-r²SCAN": 0.1, "HISS": 0.11}, "doubts_on_the_cross_section": "In HSE06 and DD-r²SCAN the curves cross close to the minimum at which the coupling was taken, where a coupling that is linear in the move vanishes, so the cross-section may be off tenfold or more, mostly by being too small.", "direct_multiphonon_cross_section_at_300_K_cm²": {"HSE06": 6.9e-17, "DD-r²SCAN": 2e-17}, "its_range_among_the_hybrids_in_decades": 0.5, "in_HSE06": {"coupling_eV_per_u½Å": 0.01, "coupling_taken_at": "Si_As–v_Ga(0)", "Sommerfeld_factor_at_300_K": 1.0, "coefficient_at_300_K_cm³_per_s": 3.3e-09, "cross_section_cm²": {"150 K": 4.7e-17, "450 K": 8.9e-17}, "its_activation_energy_near_300_K_eV": 0.02}}, "hole_capture": {"reaction": "Si_As–v_Ga(-1) + h⁺ → Si_As–v_Ga(0)", "centre": "attractive", "energy_released_eV": {"HSE06": 0.68, "DD-r²SCAN": 0.48, "HISS": 0.59, "r²SCAN": 0.26}, "barrier_rests_on_an_extended_curve_in": "HSE06, DD-r²SCAN, HISS and r²SCAN", "barrier_on_the_curves_eV": {"HSE06": "0.0 to 0.1, by where the extension begins", "DD-r²SCAN": "0.0 to 0.3, by where the extension begins", "HISS": 0.32, "r²SCAN": "0.1 to 0.3, by where the extension begins"}, "Marcus's_barrier_eV": {"HSE06": 0.0, "DD-r²SCAN": 0.01, "HISS": 0.01, "r²SCAN": 0.04}, "absorbed_light_that_frees_the_carrier_eV": {"HSE06": 1.24, "DD-r²SCAN": 1.19, "HISS": 1.45}, "no_cross_section": "The curves give none."}, "agreement_between_methods": {"the_level_lies": {"in the gap's upper half": "HSE06", "in the gap's lower half": "DD-r²SCAN, HISS and r²SCAN"}, "the_electron's_capture_is": {"inverted": "HSE06, DD-r²SCAN and HISS", "not inverted": "r²SCAN"}, "the_hole's_capture_is": {"not inverted": "HSE06, DD-r²SCAN, HISS and r²SCAN"}, "range_of_λ_among_the_hybrids_as_percent_of_its_mean": 18}, "atoms_in_HSE06": {"orbital_that_takes_the_carrier": "By Löwdin's projections at x = 0.5 and one k-point, which can make like atoms differ, it has 17% on Si1 (mostly p), 11% on As1 (mostly p), 8% on Ga3 (mostly p) and 7% on As3 (mostly p), and 17% on the half of the atoms that is furthest from the defect.", "bonds_and_near_distances_that_change_most_Å_from_0_to_-1": ["Ga3–Si1 3.990 → 2.406", "As3–Si1 2.461 → 3.897", "As1–Si1 2.693 → 3.932", "As2–Si1 2.866 → 3.834", "Ga1–Si1 2.736 → 2.405", "Ga2–Si1 2.645 → 2.402", "As2–As3 3.747 → 3.593", "As3–As1 3.719 → 3.596"], "columns": "atom | place at x = 0, in Å from the defect's middle | move to x = 1, in Å | moments at x = 0 and 1, in μB | Bader charges likewise", "nearest_atoms": ["Si1 | 0.12 0.15 0.24 | 0.61 -1.02 -1.15 | 0.00 0.00 | 0.35 -0.13", "Ga1 | 1.68 0.72 -1.94 | 0.33 -0.01 -0.27 | 0.00 0.01 | 0.62 0.66", "As1 | -1.91 -0.72 1.78 | -0.11 0.04 0.11 | 0.00 0.26 | -0.71 -0.63", "As2 | -1.96 1.87 -0.73 | -0.02 -0.04 0.03 | 0.00 0.01 | -0.71 -0.68", "Ga2 | 1.72 -1.89 0.73 | 0.29 -0.26 -0.07 | 0.00 0.00 | 0.60 0.66", "As3 | 0.73 1.89 1.87 | -0.20 -0.04 0.00 | 0.00 0.21 | -0.81 -0.64", "Ga3 | -1.04 -2.47 -2.53 | 0.18 0.33 0.33 | 0.00 0.01 | 0.74 0.66"]}, "curves_in_HSE06": {"columns": "x | Q in u½Å | the cell's energy in eV above its own minimum, of Si_As–v_Ga(0) | of Si_As–v_Ga(-1). Brackets mark a point that the curve leaves out, as one charge's electrons are changing their state there or before it, and a dash one that wasn't obtained.", "points": ["-0.47 | -5.78 | 2.598 | (3.326)", "-0.36 | -4.39 | 1.417 | (2.139)", "-0.25 | -3.03 | 0.627 | 1.336", "-0.15 | -1.78 | 0.198 | 0.870", "0.00 | 0.00 | 0.000 | 0.546", "0.10 | 1.22 | 0.070 | 0.467", "0.20 | 2.44 | 0.243 | 0.453", "0.30 | 3.65 | 0.462 | 0.473", "0.40 | 4.87 | 0.671 | 0.505", "0.50 | 6.09 | 0.822 | 0.520", "0.60 | 7.31 | 0.878 | 0.484", "0.70 | 8.52 | (0.836) | 0.368", "0.80 | 9.74 | (0.728) | 0.203", "0.90 | 10.96 | (0.618) | 0.060", "1.00 | 12.18 | (0.575) | 0.000", "1.16 | 14.11 | (0.781) | 0.195", "1.27 | 15.52 | (1.195) | 0.609", "1.41 | 17.20 | (1.943) | 1.359", "1.59 | 19.34 | (3.001) | 2.429"]}, "host_crystal": {"primitive_cell_Å": ["2.8340 -2.8341 0.0000", "-2.8340 0.0000 -2.8340", "2.8340 2.8341 0.0000"], "supercell_matrix": [[3, 6, 3], [3, 0, 3], [3, 0, -3]], "nearest_image_Å": 17, "means_over_directions_in_r²SCAN": {"optical_permittivity": 11.67, "static_permittivity": 13.6, "mean_longitudinal_optical_phonon_meV": 36}, "masses_of_one_band_and_valley_in_HSE06": {"electron": {"density_of_states": 0.061, "harmonic_mean": 0.061}, "hole": {"density_of_states": 0.58, "harmonic_mean": 0.13}}}, "notes_on_the_results": {"notes_with_values_in_HSE06_unless_they_name_another_method": ["In Si_As–v_Ga(0), Si has left its site.", "The search for starts, in HSE06 or r²SCAN, met a state well under its own lowest Si_As–v_Ga(0), at this charge or another, in which the host had rearranged further or another defect had formed. That state wasn't taken as a start.", "At the other charge's structure Si_As–v_Ga(0) has a lower electronic state than the one whose values are given: by 0.14 eV in HISS (net spin 0 μB).", "Si_As–v_Ga(-1) is never the lowest charge (a negative U), by at least 0.13 eV: 0 and -2 are equal at 0.55 eV from the valence band's edge.", "In HSE06, DD-r²SCAN, HISS and r²SCAN a curve has a hump between the minima, so the straight line is a poor path, and its barriers, phonon energies and cross-sections may be far off.", "In HISS an atom ended over 0.25 Å from its start, so the values are for another structure than HSE06's.", "In HISS the relaxation energy of Si_As–v_Ga(0) is from a calculated point that the curves leave out, where the carrier has partly spread. The extended curve passes above it, at 0.94 eV, since the spreading lowers that point and the extension can overshoot, so the hole's barrier is rough.", "In this host bonds that should be equal can come out slightly unequal. "]}, "run_times": ["HSE06 relaxation and search for lower electronic states in our DFT code, 3 runs (215 atoms): 27 to 66 s each on one H100.", "HSE06 in our DFT code: both charges' relaxations, the points of both curves, and the searches for lower electronic states (215 atoms): 426 s on one H100.", "HSE06 relaxation of the perfect supercell, and band edges in the primitive cell, in our DFT code (216 atoms): 13 s on one H200.", "HSE06 electron–phonon couplings with the band edges in our DFT code (215 atoms): 168 s on one H100.", "DD-r²SCAN in our DFT code: both charges' relaxations, the points of both curves, and the searches for lower electronic states (215 atoms): 543 s on one H100.", "DD-r²SCAN relaxation of the perfect supercell, and band edges in the primitive cell, in our DFT code (216 atoms): 17 s on one H100.", "HISS in our DFT code: both charges' relaxations, the points of both curves, and the searches for lower electronic states (215 atoms): 479 s on one H100.", "HISS relaxation of the perfect supercell, and band edges in the primitive cell, in our DFT code (216 atoms): 24 s on one H100.", "r²SCAN in our DFT code: both charges' relaxations, the points of both curves, and the searches for lower electronic states (215 atoms): 3,140 s on 32 vCPUs (AMD EPYC 9755).", "r²SCAN relaxation of the perfect supercell, and band edges in the primitive cell, in our DFT code (216 atoms): 34 s on 32 vCPUs (AMD EPYC)."]}